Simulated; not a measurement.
{"material": "Be(0001) on B-ended ReB₂(0001) (rhenium diboride structure)", "family": "metal films on borides", "design": {"metal": "Be(0001)", "substrate": "ReB2(0001):B"}, "interface": "Be(0001) on B-ended ReB₂(0001) (rhenium diboride structure)", "metal_structure": "hcp", "model": "A clean film on a clean face, at 0 K. It is strained to a common cell with at least six of its atoms to a layer, and never to a smaller one or a multiple of that, even where the two lattices match, so it usually meets the face at many different sites. The work of adhesion is the work to part them, or twice the metal's surface energy if that is less. The contact angle follows from it by the Young–Dupré equation.", "method": "r²SCAN+rVV10 with PAW at 450 eV, in the DFT code. The learned potential PET-MAD searched for the face's reconstruction and the film's placing, and DFT relaxed the lowest that it found, with the ceramic's lower half held and the film's outer layers rigid. There is no dipole correction. Each material's crystal and surface energy, and an insulator's band edges, were calculated once beforehand, and aren't among this design's timed runs.", "check_against_measurements": {"summary": "The work of adhesion was compared with published wetting, mostly read at second hand (Samsonov 1973, Passerone 2006 and 2007, and others). Nearly all is of liquid drops, whose works were divided by 0.78, the median ratio of the liquids' measured tensions to the calculated surface energies. On 18 pairs, changes were 1.21 J/m² off, against 1.36 for predicting none. All 18 were calculated to wet fully, though 13 were measured at over 90°, perhaps on oxidised faces. Each value is then twice the metal's surface energy, whatever the substrate. With one disputed pair, Cu on TiB₂, the method is no better than predicting no change. The height is unchecked. Those pairs are all on TiB₂, ZrB₂ and HfB₂, so the other borides are unchecked, as are films of Sb, Bi and compounds.", "properties": {"work of adhesion": {"bar": "missed, with an error in a change of 1.21 J/m² where at most 0.45 was allowed, and 55% of signs right where 80% were needed", "least_change_taken_as_resolved": "1.3 J/m²"}}}, "known_limit": "The work to part is the strained film's, while the metal's surface energy is the unstrained one. The contact angle, the cap on the work of adhesion and any interface energy therefore mix the two, and may be biased where the strain changes the film's area by over 5%, as it does in this cell. The size of that bias wasn't calculated.", "warnings": ["This face's ending names its highest atoms, or an ionic crystal's highest cation, which needn't make up its whole outer plane."], "work_of_adhesion_J_per_m2": 2.12, "work_to_part_J_per_m2": 2.12, "work_to_part_before_sides_relax_J_per_m2": 2.51, "work_to_part_by_PET_MAD_J_per_m2": 1.53, "given_back_as_sides_relax_J_per_m2": {"film": 0.13, "ceramic": 0.26}, "contact_angle_degrees": 86, "metal_surface_energy_J_per_m2": 1.99, "ceramic_surface_energy_mean_of_both_faces_J_per_m2": 4.27, "first_layer_above_highest_ceramic_atom_angstrom": 1.61, "first_layer_to_nearest_ceramic_atom": {"Be–Re": {"least_angstrom": 3.6, "mean_angstrom": 3.69, "film_atoms": 7, "film_atoms_near_the_least": 7, "near_means_within_angstrom": 0.35}, "Be–B": {"least_angstrom": 1.93, "mean_angstrom": 1.99, "film_atoms": 7, "film_atoms_near_the_least": 7, "near_means_within_angstrom": 0.35}}, "in_the_top_angstrom_of_a_cell_of_the_bare_face": "2 B", "area_angstrom2": 29.1, "film_principal_strains": [-0.0309, -0.0309], "angle_as_laid_between_film_shortest_in_plane_bond_and_face_shortest_repeat_degrees": 19.1, "k_mesh": [5, 5, 1], "crystals": ["ReB₂ is indexed in P63/mmc, with a = 2.897 Å, c = 7.457 Å, as DFT relaxed it. It started from the Crystallography Open Database's entry 2310090, which PET-MAD relaxed first."], "structure_relaxed_by_PET_MAD": {"cell_angstrom": [[-2.897, 5.018, 0.0], [-5.794, 0.0, 0.0], [0.0, 0.0, 30.942]], "elements": ["Re", "Re", "Re", "Re", "B", "B", "B", "B", "B", "B", "B", "B", "Re", "Re", "Re", "Re", "B", "B", "B", "B", "B", "B", "B", "B", "Re", "Re", "Re", "Re", "B", "B", "B", "B", "B", "B", "B", "B", "Re", "Re", "Re", "Re", "B", "B", "B", "B", "B", "B", "B", "B", "Be", "Be", "Be", "Be", "Be", "Be", "Be", "Be", "Be", "Be", "Be", "Be", "Be", "Be", "Be", "Be", "Be", "Be", "Be", "Be", "Be", "Be", "Be", "Be", "Be", "Be", "Be", "Be"], "positions_angstrom": [[-1.449, 0.836, 5.5], [-4.346, 0.836, 5.5], [-2.897, 3.346, 5.5], [-5.795, 3.346, 5.5], [-2.897, 1.673, 6.897], [-5.794, 1.673, 6.897], [-4.346, 4.182, 6.897], [-7.243, 4.182, 6.897], [-1.449, 0.836, 7.626], [-4.346, 0.836, 7.626], [-2.897, 3.346, 7.626], [-5.795, 3.346, 7.626], [-2.897, 1.673, 9.138], [-5.794, 1.673, 9.138], [-4.346, 4.182, 9.138], [-7.243, 4.182, 9.138], [-1.449, 0.836, 10.646], [-4.346, 0.836, 10.646], [-2.897, 3.346, 10.646], [-5.794, 3.346, 10.646], [-2.897, 1.673, 11.371], [-5.794, 1.673, 11.371], [-4.346, 4.182, 11.371], [-7.243, 4.182, 11.371], [-1.449, 0.837, 12.888], [-4.344, 0.836, 12.888], [-2.897, 3.343, 12.888], [-5.794, 3.345, 12.887], [-2.898, 1.671, 14.397], [-5.794, 1.67, 14.385], [-4.346, 4.182, 14.385], [-7.246, 4.179, 14.385], [-1.455, 0.838, 15.102], [-4.34, 0.836, 15.1], [-2.9, 3.337, 15.103], [-5.795, 3.343, 15.097], [-2.898, 1.669, 16.626], [-5.796, 1.65, 16.592], [-4.327, 4.189, 16.592], [-7.262, 4.193, 16.593], [-2.965, -0.041, 18.346], [-5.794, -0.011, 18.414], [-4.351, 2.581, 18.338], [-7.18, 2.462, 18.316], [-4.377, 0.904, 18.313], [-1.497, 0.769, 18.324], [-5.796, 3.343, 18.013], [-2.82, 3.322, 18.318], [-5.774, 3.335, 19.958], [-7.409, 4.841, 20.038], [-9.442, 3.996, 20.049], [-9.153, 6.172, 20.046], [-11.16, 5.459, 20.149], [-10.716, 7.629, 20.138], [-7.031, 6.938, 20.143], [-10.728, 4.264, 21.833], [-6.61, 5.729, 21.874], [-8.673, 5.002, 21.87], [-8.284, 7.151, 21.831], [-10.333, 6.426, 21.875], [-7.008, 3.591, 21.828], [-11.972, 7.868, 21.874], [-5.779, 3.329, 23.657], [-7.434, 4.763, 23.657], [-9.504, 4.046, 23.657], [-9.09, 6.197, 23.657], [-11.159, 5.48, 23.657], [-10.745, 7.631, 23.657], [-7.02, 6.914, 23.657], [-10.745, 4.285, 25.442], [-6.606, 5.719, 25.442], [-8.676, 5.002, 25.442], [-8.262, 7.153, 25.442], [-10.332, 6.436, 25.442], [-7.02, 3.568, 25.442], [-11.987, 7.87, 25.442]]}, "structure_relaxed_by_DFT": {"cell_angstrom": [[-2.897, 5.018, 0.0], [-5.794, 0.0, 0.0], [0.0, 0.0, 30.942]], "elements": ["Re", "Re", "Re", "Re", "B", "B", "B", "B", "B", "B", "B", "B", "Re", "Re", "Re", "Re", "B", "B", "B", "B", "B", "B", "B", "B", "Re", "Re", "Re", "Re", "B", "B", "B", "B", "B", "B", "B", "B", "Re", "Re", "Re", "Re", "B", "B", "B", "B", "B", "B", "B", "B", "Be", "Be", "Be", "Be", "Be", "Be", "Be", "Be", "Be", "Be", "Be", "Be", "Be", "Be", "Be", "Be", "Be", "Be", "Be", "Be", "Be", "Be", "Be", "Be", "Be", "Be", "Be", "Be"], "positions_angstrom": [[-1.449, 0.836, 5.5], [-4.346, 0.836, 5.5], [-2.897, 3.346, 5.5], [-5.795, 3.346, 5.5], [-2.897, 1.673, 6.897], [-5.794, 1.673, 6.897], [-4.346, 4.182, 6.897], [-7.243, 4.182, 6.897], [-1.449, 0.836, 7.626], [-4.346, 0.836, 7.626], [-2.897, 3.346, 7.626], [-5.795, 3.346, 7.626], [-2.897, 1.673, 9.138], [-5.794, 1.673, 9.138], [-4.346, 4.182, 9.138], [-7.243, 4.182, 9.138], [-1.449, 0.836, 10.646], [-4.346, 0.836, 10.646], [-2.897, 3.346, 10.646], [-5.794, 3.346, 10.646], [-2.897, 1.673, 11.371], [-5.794, 1.673, 11.371], [-4.346, 4.182, 11.371], [-7.243, 4.182, 11.371], [-1.451, 0.838, 12.864], [-4.342, 0.838, 12.864], [-2.898, 3.342, 12.864], [-5.794, 3.345, 12.864], [-2.897, 1.673, 14.382], [-5.793, 1.674, 14.378], [-4.347, 4.183, 14.378], [-7.243, 4.179, 14.377], [-1.451, 0.842, 15.076], [-4.34, 0.836, 15.071], [-2.901, 3.34, 15.075], [-5.794, 3.345, 15.089], [-2.899, 1.669, 16.594], [-5.783, 1.624, 16.566], [-4.31, 4.214, 16.566], [-7.289, 4.199, 16.564], [-2.918, -0.038, 18.31], [-5.794, -0.002, 18.481], [-4.371, 2.548, 18.312], [-7.204, 2.509, 18.273], [-4.35, 0.875, 18.313], [-1.478, 0.816, 18.334], [-5.793, 3.347, 17.965], [-2.864, 3.328, 18.316], [-5.77, 3.337, 19.898], [-7.424, 4.853, 20.098], [-9.422, 4.003, 20.105], [-9.157, 6.153, 20.112], [-11.173, 5.464, 20.137], [-10.707, 7.622, 20.121], [-7.025, 6.947, 20.134], [-10.726, 4.269, 21.867], [-6.613, 5.733, 21.91], [-8.668, 5.004, 21.914], [-8.277, 7.156, 21.869], [-10.33, 6.422, 21.913], [-7.003, 3.589, 21.862], [-11.963, 7.876, 21.91], [-5.772, 3.331, 23.717], [-7.428, 4.765, 23.717], [-9.497, 4.048, 23.717], [-9.083, 6.199, 23.717], [-11.153, 5.482, 23.717], [-10.739, 7.633, 23.717], [-7.014, 6.916, 23.717], [-10.739, 4.287, 25.502], [-6.6, 5.721, 25.502], [-8.67, 5.004, 25.502], [-8.256, 7.155, 25.502], [-10.325, 6.438, 25.502], [-7.014, 3.57, 25.502], [-11.981, 7.872, 25.502]]}, "notes_on_the_results": {"warnings": ["The ceramic's top, from which the height is taken, is at its highest B, and 0.23 Å above the bare face's. Of the atoms in its outer 1 Å, 4 of 8 B have risen by 0.11 to 0.24 Å and 1 of 8 B has sunk by 0.23 Å. The rest have kept their heights within 0.1 Å."]}, "run_times": ["search of a film's placings with PET-MAD (76 atoms): 76 s on 16 vCPUs (AMD EPYC).", "r²SCAN+rVV10 relaxation of a slab, 5 runs (28 to 76 atoms): 35 to 601 s each on 16 vCPUs (AMD EPYC, Intel Xeon)."]}